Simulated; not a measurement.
{"formula": "RbBi3O4Br2", "space_group": "Amm2", "property": "effective masses", "method": {"name": "r²SCAN without spin–orbit coupling or phonons, as the bare bands' conductivity masses, averaged over each edge's carriers at 300 K", "program": "Our DFT code and BoltzTraP2 26.3.1", "known_error": "Without spin–orbit coupling, masses in compounds of Tl, Pb, Bi, Po or At can be far off, and in our tests on two lead chalcogenides were about four times the measured ones or more."}, "notes": ["A carrier's mass is the harmonic mean over directions.", "The distance to the next band is the least at one k-point, among the states within 0.1 eV of the edge.", "Spin–orbit coupling on its heavy atoms can change the masses markedly.", "Coordinates of k are in the reciprocal axes of the conventional cell.", "The remaining notes are on the crystal's structure and ground state.", "With spin–orbit coupling a gap in r²SCAN is usually too narrow, so it needn't be nearer the real one than the gap without."], "values": {"electron_mass_mₑ": 0.54, "electron_masses_by_direction_mₑ": {"along a": 0.36, "along b": 0.37, "along c": 47}, "electron_density_of_states_mass_mₑ": 1.2, "effective_density_of_conduction_states_at_300_K_per_cm3": 3.5e+19, "conduction_bottom_at": "zone-boundary point k = (0, 0, 1)", "distance_to_the_next_conduction_band_eV": 0.94, "hole_mass_mₑ": 2.2, "hole_masses_by_direction_mₑ": {"along b": 1.1, "along c": 3.0, "along a": 11}, "hole_density_of_states_mass_mₑ": 6.3, "effective_density_of_valence_states_at_300_K_per_cm3": 3.9e+20, "valence_top_at": "near k = (0.06, 0.36, 1)", "distance_to_the_next_valence_band_eV": 0.16}, "structure": {"cell": {"a": 5.651, "b": 5.632, "c": 13.735}, "sites": [["Rb", "2a", 0, 0, 0], ["Bi", "2a", 0, 0, 0.2846], ["Bi", "2b", 0.5, 0, 0.442], ["Bi", "2b", 0.5, 0, 0.783], ["O", "8f", 0.2628, 0.2373, 0.3617], ["Br", "2a", 0, 0, 0.6454], ["Br", "2b", 0.5, 0, 0.1319]], "relaxed_in": "r²SCAN", "starting_structure": "a calculated one, made by putting other elements into a structure from the Materials Project or the Crystallography Open Database and relaxing it with the learned potential PET-OMat"}, "ground_state": {"method": "r²SCAN", "program": "our DFT code", "energy_above_hull_meV_per_atom": 19, "magnetic_order": "none"}, "repeats": [{"of": "a calculation of effective masses", "report": ["Carrier masses, on the structure that our DFT code relaxed, by BoltzTraP2 on VASP's bands in r²SCAN without spin–orbit coupling, whose gap is 2.74 eV. They are averaged over the carriers in all of a band edge's valleys at 300 K, with one relaxation time. Below, k is in the reciprocal axes of the conventional cell.", "Electrons, whose edge lies at the zone-boundary point k = (0, 0, 1): 0.36 mₑ along a, 0.37 along b and 41.5 along c, with a harmonic mean of 0.54. Their density-of-states mass, with all bands and valleys, is 1.22 mₑ. At the edge's own wavevector, the next band lies 1.02 eV higher. Among the states within 0.1 eV of the edge, that vertical distance falls to about 0.95 eV.", "Holes, whose edge lies at a point near k = (0.07, 0.36, 1): 1.08 mₑ along b, 3.03 along c and 11.4 along a, with a harmonic mean of 2.23. Their density-of-states mass, with all bands and valleys, is 6.33 mₑ. At the edge's own wavevector, the next band lies 0.57 eV lower. Among the states within 0.1 eV of the edge, that vertical distance falls to about 0.16 eV.", "Each run chooses its own uniform k-mesh, which here has 270 points, so part of any difference from another run may be the mesh's."], "run_times": {"this_calculation": ["BoltzTraP2, band interpolation and Boltzmann transport (10 atoms, 5 bands, 691 irreducible k-points): 24 s on 4 vCPUs (Intel Xeon)."]}}], "notes_on_the_results": {"notes": ["The remaining notes are on the crystal's structure and ground state.", "Without spin–orbit coupling, a wide gap in r²SCAN of an oxide of Bi is typically within about 10% of the measured edge of absorption."]}, "run_times": {"this_property": ["Our DFT code, r²SCAN single point with band energies, 2 runs (10 atoms, 48 k-points): 9 s (bands at 1 k-point) and 30 s (bands at 60 k-points) on 4 vCPUs (Intel Xeon).", "Our DFT code, r²SCAN single point with band energies, 5 runs (10 atoms, 48 k-points): from 20 s (bands at 138 k-points) to 33 s (bands at 320 k-points) on 16 vCPUs (Intel Xeon), summing to 2.0 min.", "BoltzTraP2, band interpolation and Boltzmann transport (10 atoms, 5 bands, 691 irreducible k-points): 28 s on 4 vCPUs (AMD EPYC).", "Together these used 37 vCPU-minutes."]}}